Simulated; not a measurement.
{"formula": "Ca2Au3Si", "space_group": "Cm", "property": "relaxed structure and formation energy", "method": {"name": "r²SCAN", "program": "our DFT code", "known_error": "On alloys and other crystals with few anions or none in our tests, it missed measured formation enthalpies by 0.05 eV per atom and volumes by 1.5% on average. Its competing phases and elements may have used one too. Put on one zero, their energies agreed within 0.13 meV per atom in nine of ten, but about one magnetic run in fifty ended in another state."}, "notes": ["A learned potential took the relaxation's first steps, and DFT finished it. No distortion of lower symmetry was looked for, except any that an order of spins or orbitals brings, so the crystal may be unstable against one.", "The values with spin–orbit coupling rest on a further run, with no atom moved. All the others leave it out. In our tests on six compounds, our DFT code and VASP differed by 0.01 eV per atom on average in the coupling's effect on the formation energy.", "The hull is built from a list of measured and predicted phases of these elements, in the same method. Most of those were relaxed by a learned potential and then loosely by DFT, which in a few left the potential's cell as it was.", "In our tests the cohesive energies of 22 transition metals missed by 0.4 eV per atom on average, and a compound carries its elements' errors in proportion.", "The states at the Fermi level are averaged over about 0.1 eV.", "A label such as Ca1 counts that element's sites, in the structure's order.", "The formation energy is relative to fcc Ca, fcc Au and diamond Si."], "structure": {"cell": {"a": 10.624, "b": 4.505, "c": 7.269, "beta": 132.93}, "sites": [["Ca", "2a", 0, 0, 0], ["Ca", "2a", 0.0984, 0, 0.581], ["Au", "2a", 0.3619, 0, 0.1546], ["Au", "2a", 0.424, 0, 0.6424], ["Au", "2a", 0.7145, 0, 0.386], ["Si", "2a", 0.7291, 0, 0.0433]], "relaxed_in": "r²SCAN", "before_relaxation": {"source": "a guess, made by putting other elements into another crystal's structure, and relaxing or resizing it with learned potentials", "space_group": "Cm", "cell": {"a": 10.669, "b": 4.473, "c": 7.278, "beta": 132.59}, "sites": [["Ca", "2a", 0, 0, 0], ["Ca", "2a", 0.0962, 0, 0.5781], ["Au", "2a", 0.3597, 0, 0.1495], ["Au", "2a", 0.4255, 0, 0.6433], ["Au", "2a", 0.7128, 0, 0.3835], ["Si", "2a", 0.7256, 0, 0.0414]]}}, "values": {"formation_energy_eV_per_atom": -0.764, "energy_above_hull_meV_per_atom": 0, "cohesive_energy_eV_per_atom": 3.95, "band_gap_eV": 0.0, "states_at_fermi_level_per_eV_per_atom": 0.38, "unenhanced_sommerfeld_coefficient_mJ_per_K2_per_mol_of_atoms": 0.91, "density_g_per_cm3": 9.11, "volume_Å3_per_atom": 21.23, "magnetic_order": "none", "formation_energy_with_spin_orbit_eV_per_atom": -0.779, "band_gap_with_spin_orbit_eV": 0.0, "states_at_fermi_level_with_spin_orbit_per_eV_per_atom": 0.38, "dimensions_of_bonding": 3, "is_polar": true, "nearest_neighbours_Å": {"Au–Si": 2.48, "Ca–Au": 3.05}, "neighbours": {"Ca1": "9 Au at 3.07 to 3.67 Å, 3 Si (1 at 3.10 and 2 at 3.17 Å) and 4 Ca (1 at 3.59, 1 at 3.83 and 2 at 3.85 Å)", "Ca2": "9 Au at 3.05 to 3.31 Å, 3 Si (1 at 3.13 and 2 at 3.46 Å) and 4 Ca (1 at 3.59, 1 at 3.83 and 2 at 3.85 Å)", "Au1": "2 Si at 2.48 Å (130° apart), 2 Au at 2.88 and 3.13 Å and 6 Ca at 3.05 to 3.28 Å", "Au2": "1 Si at 2.48 Å, 3 Au (2 at 2.80 and 1 at 3.13 Å) and 5 Ca (2 at 3.10, 2 at 3.14 and 1 at 3.17 Å)", "Au3": "1 Si at 2.60 Å, 3 Au (2 at 2.80 and 1 at 2.88 Å) and 6 Ca at 3.07 to 3.31 Å", "Si": "4 Au (3 at 2.48 and 1 at 2.60 Å) and 6 Ca at 3.10 to 3.46 Å"}, "lowest_mixture_of_other_formulas": [{"formula": "Ca4Au5Si3", "space_group": "Cm", "share_of_atoms": 0.667, "formation_energy_eV_per_atom": -0.759, "structure_is_by_analogy": true}, {"formula": "CaAu2", "space_group": "Imma", "share_of_atoms": 0.333, "formation_energy_eV_per_atom": -0.763, "structure_is_from": "the Materials Project"}], "energy_above_that_mixture_meV_per_atom": -3}, "notes_on_the_results": {"notes": ["Learned potentials relaxed some other structures of this formula and put them higher, and DFT didn't calculate them, so one may still be lower. The nearest is in space group Pmm2, and is estimated to lie about 30 meV per atom higher.", "The relaxed crystal is itself among the listed phases, one built by analogy with a form of Ca₂Au₃Zn.", "No lower state came from starting with parallel spins."]}, "run_times": {"relaxation_and_ground_state": ["The learned potential PET-MAD, first guess at the structure, which DFT may not use (6 atoms): 11 s on 4 vCPUs (AMD EPYC).", "Our DFT code, r²SCAN single point, 5 runs (6 atoms): from 14 s (256 k-points, light settings) to 42 s (768 k-points) on 4 vCPUs (AMD EPYC), summing to 2.3 min.", "Our DFT code, r²SCAN relaxation (6 atoms, 320 k-points, 5 steps): 13 s on 16 vCPUs (AMD EPYC).", "Our DFT code, r²SCAN single point with band energies (6 atoms, 360 k-points, bands at 468 k-points): 32 s on 16 vCPUs (AMD EPYC).", "Our DFT code, r²SCAN single point with density of states (6 atoms, 196 k-points, 1,568-point k-mesh for the density of states): 15 s on 16 vCPUs (AMD EPYC).", "Our DFT code, r²SCAN+SOC single point with density of states (6 atoms, 196 k-points, 1,568-point k-mesh for the density of states): 57 s on 16 vCPUs (AMD EPYC).", "Together these used 41 vCPU-minutes."]}}